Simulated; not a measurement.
{"formula": "InBF4", "space_group": "Pnma", "property": "relaxed structure and formation energy", "method": {"name": "r²SCAN", "program": "dft", "known_error": "On oxides and halides in our tests, it missed measured formation enthalpies by 0.07 eV per atom and volumes by 1% on average. Its competing phases and elements may have used one too. Put on one zero, their energies agreed within 0.13 meV per atom in nine of ten, but about one magnetic run in fifty ended in another state."}, "notes": ["A learned potential took the relaxation's first steps, and DFT finished it. No distortion of lower symmetry was looked for, except any that an order of spins or orbitals brings, so the crystal may be unstable against one.", "The hull is built from a list of measured and predicted phases of these elements, in the same method. Most of those were relaxed by a learned potential and then loosely by DFT, which in a few left the potential's cell as it was.", "A label such as F1 counts that element's sites, in the structure's order.", "Our list of phases has no other structure of this formula, so none was compared.", "The gap of a halide in r²SCAN is typically 25 to 35% too narrow, by our tests."], "values": {"formation_energy_eV_per_atom": -2.727, "energy_above_hull_meV_per_atom": 0, "cohesive_energy_eV_per_atom": 4.74, "band_gap_eV": 4.66, "gap_is_direct": false, "least_direct_gap_eV": 4.69, "density_g_per_cm3": 3.62, "volume_Å3_per_atom": 15.4, "magnetic_order": "none", "dimensions_of_bonding": 3, "is_polar": false, "nearest_neighbours_Å": {"B–F": 1.39, "In–F": 2.82}, "neighbours": {"In": "10 F at 2.82 to 3.15 Å [2 more F at 3.45 Å]", "B": "4 F (1 at 1.39, 1 at 1.40 and 2 at 1.41 Å)", "F1": "1 B at 1.40 Å and 3 In (1 at 2.82 and 2 at 3.15 Å)", "F2": "1 B at 1.39 Å and 1 In at 2.97 Å (B–F–In 167°)", "F3": "1 B at 1.41 Å and 3 In (1 at 2.84, 1 at 2.93 and 1 at 3.09 Å)"}, "lowest_mixture_of_other_formulas": [{"formula": "BF3", "space_group": "P2_1/c", "share_of_atoms": 0.667, "formation_energy_eV_per_atom": -2.998, "structure_is_from": "the Materials Project"}, {"formula": "InF2", "space_group": "C2/c", "share_of_atoms": 0.25, "formation_energy_eV_per_atom": -2.498, "structure_is_from": "Alexandria"}, {"formula": "In", "share_of_atoms": 0.083}], "energy_above_that_mixture_meV_per_atom": -104}, "measured": ["Measured at an unlisted temperature: a = 9.173 Å, b = 5.727 Å and c = 7.349 Å (Fitz and Müller, Zeitschrift für anorganische und allgemeine Chemie, 1997; COD 1511123). The relaxed volume is 4.3% smaller. In the measured cell, the relaxed fractional coordinates put every atom within 0.13 Å of its measured place.", "Measured: volume 16.09 Å³/atom (diffraction)."], "structure": {"cell": {"a": 9.054, "b": 5.606, "c": 7.282}, "sites": [["In", "4c", 0.184, 0.25, 0.1697], ["B", "4c", 0.0694, 0.25, 0.6844], ["F", "4c", 0.1858, 0.25, 0.557], ["F", "4c", 0.4333, 0.25, 0.9038], ["F", "8d", 0.0821, 0.0458, 0.7967]], "relaxed_in": "r²SCAN", "before_relaxation": {"source": "a measured one from the Crystallography Open Database", "space_group": "Pnma", "cell": {"a": 9.173, "b": 5.727, "c": 7.349}, "sites": [["In", "4c", 0.1857, 0.25, 0.1664], ["B", "4c", 0.0622, 0.25, 0.6883], ["F", "4c", 0.1728, 0.25, 0.5605], ["F", "4c", 0.426, 0.25, 0.8934], ["F", "8d", 0.0766, 0.0521, 0.7982]]}}, "notes_on_the_results": {"notes": ["Through its 10 F, In shares edges with 8 In and 3 B, and corners with 2 In and 4 B. Through its 4 F, B shares edges with 3 In, and corners with 4 In.", "The formation energy is relative to tetragonal In, α-rhombohedral B and F₂ molecules.", "The relaxed crystal is itself among the listed phases, one from the Materials Project, and the Materials Project or the COD lists a sample in its space group.", "No moments survive from a start with parallel spins.", "The band gap is indirect, from a point near k = (0, 0.39, 0) to the zone-boundary point k = (0, 0.5, 0.5). The least direct gap lies at the zone-boundary point k = (0, 0.5, 0.5). Here k is in the reciprocal axes of the conventional cell."]}, "run_times": {"relaxation_and_ground_state": ["r²SCAN single point (24 atoms, 36 k-points, spin-polarised): 16 s on 4 vCPUs (AMD EPYC).", "r²SCAN relaxation, 2 runs (24 atoms): 10 s (96 k-points, 2 steps) and 13 s (36 k-points, 9 steps) on 16 vCPUs (AMD EPYC).", "r²SCAN single point with band energies, 2 runs (24 atoms, 24 k-points): 9 s (bands at 31 k-points) and 10 s (bands at 54 k-points) on 16 vCPUs (AMD EPYC).", "Together these used 12 vCPU-minutes."]}}